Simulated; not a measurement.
{"formula": "AcCrMoO6", "space_group": "P312", "property": "band gap", "method": {"name": "HSE06, without phonons or spin–orbit coupling, but for the values that name the coupling", "program": "dft", "known_error": "In our tests on 44 magnetic insulators of 3d metals, HSE06 missed the measured gap, mostly an edge of absorption, by 0.7 eV on average, and was usually too wide."}, "notes": ["The least direct gap is taken within one spin.", "HSE06's band edges were sought on its k-mesh, at points where the ground state's bands lie at or near their edges, and where its own levels pointed to a narrower gap. So a place that symmetry doesn't fix is usually taken from those bands, and is only rough.", "Excitations within a partly filled d shell can absorb light far below this gap.", "That is with the moments along c, and is only an estimate, since a magnet's band edges may be other states in the two methods.", "Coordinates of k are in the reciprocal axes of the conventional cell.", "The remaining notes are on the crystal's structure and ground state.", "r²SCAN+U can choose the wrong magnetic order, or give one to a crystal that really has none."], "values": {"band_gap_eV": 2.56, "gap_type": "indirect", "valence_top_at": "near k = (0.66, −0.33, 0.01)", "conduction_bottom_at": "Γ", "least_direct_gap_eV": 2.86, "least_direct_gap_at": "near k = (0.66, −0.33, 0.01)", "band_gap_with_spin_orbit_eV": 2.53, "sizes_of_the_largest_moments_within_atomic_spheres_μB": {"Cr": 2.44}}, "structure": {"cell": {"a": 5.184, "c": 5.314}, "sites": [["Cr", "1a", 0, 0, 0], ["Ac", "1d", "1/3", "2/3", 0.5], ["Mo", "1e", "2/3", "1/3", 0], ["O", "6l", 0.3416, 0.0532, 0.7958]], "relaxed_in": "r²SCAN+U (U = 1 eV on Cr and 2.7 eV on Mo)", "starting_structure": "a calculated one from the Alexandria database"}, "ground_state": {"method": "r²SCAN+U", "program": "dft", "energy_above_hull_meV_per_atom": 38, "band_gap_eV": 1.49, "band_gap_with_spin_orbit_eV": 1.46, "magnetic_order": "ferromagnetic"}, "notes_on_the_results": {"notes": ["Both edges belong to the majority spin.", "The gap with spin–orbit coupling is HSE06's, less the 0.03 eV that the coupling takes from the gap in r²SCAN+U on this structure."]}, "run_times": {"this_property": ["HSE06 single point with band energies (9 atoms, 4×4×4 k-mesh, bands at 4 k-points, spin-polarised): 52 s on 16 vCPUs (Intel Xeon)."]}}